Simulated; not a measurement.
{"formula": "CsHgVCl6", "space_group": "C2", "property": "magnetic ground state among collinear orders", "method": {"name": "r²SCAN+U+rVV10 (U = 1 eV on V)", "program": "dft", "known_error": "On oxides and halides with a U in our tests, it told rightly whether a magnet has a net moment or is an antiferromagnet in 158 of 184, missed measured ordered moments by 0.3 μB on average, and gave an order to 10 of 11 that really have none. Its competing phases and elements may have used any of our builds. Put on one zero, their energies agreed within 0.13 meV per atom in nine of ten, but about one magnetic run in fifty ended in another state."}, "notes": ["The moments are spins alone, and a site's is that within a sphere whose radius is about 0.4 of its atom's shortest bond.", "The values with spin–orbit coupling rest on a further run, with no atom moved and the spins started along c. All the others leave it out.", "In our tests on five chlorides and bromides, the gap in r²SCAN with a U was up to 1.5 eV too narrow.", "With a U, an order of the d orbitals can distort a crystal far more than it really does."], "caution": "Some of these results are doubtful; see the notes after them.", "values": {"magnetic_order": "antiferromagnetic", "kind_of_order_is_decided_in_this_method": true, "net_moment_μB_per_formula_unit": 0.0, "site_moments_μB": {"V": [1.74, -1.74]}, "with_spin_orbit": {"sizes_of_spin_moments_μB": {"V": 1.74}}, "without_it_on_the_same_k_points": {"sizes_of_spin_moments_μB": {"V": 1.74}}, "list_of_orders": [{"order": "spins opposed in half of the V–V pairs at 6.62 Å, all at 6.66 Å and none at 7.56 Å", "energy_meV_per_magnetic_atom": -1.6}, {"order": "the ground state's order (spins opposed in all of the V–V pairs at 6.62 Å, none at 6.66 Å and all at 7.56 Å)", "energy_meV_per_magnetic_atom": -1.6}, {"order": "spins opposed in half of the V–V pairs at 6.62 Å, all at 6.66 Å and all at 7.56 Å", "energy_meV_per_magnetic_atom": -1.6}, {"order": "spins opposed in all of the V–V pairs at 6.62 Å, none at 6.66 Å and none at 7.56 Å", "energy_meV_per_magnetic_atom": -1.5}, {"order": "parallel spins", "energy_meV_per_magnetic_atom": 0}]}, "structure": {"cell": {"a": 6.661, "b": 11.45, "c": 7.556, "beta": 90.74}, "sites": [["Cs", "2a", 0, 0, 0], ["Hg", "2b", 0, 0.3303, 0.5], ["V", "2b", 0, 0.6657, 0.5], ["Cl", "4c", 0.1182, 0.5116, 0.6926], ["Cl", "4c", 0.1586, 0.8024, 0.6906], ["Cl", "4c", 0.205, 0.1729, 0.6819]], "relaxed_in": "r²SCAN+U+rVV10 (U = 1 eV on V)", "starting_structure": "a calculated one from the Alexandria database"}, "ground_state": {"method": "r²SCAN+U+rVV10", "program": "dft", "energy_above_hull_meV_per_atom": 60}, "notes_on_the_results": {"notes": ["By their coarse meshes of k-points, the list's energies can be several meV off.", "The crystal's relaxation began in space group P312 with 9 atoms in the primitive cell, and didn't keep that symmetry.", "Spins are opposed in all of the V–V pairs at 6.62 Å and in none at 6.66 Å. With its spins parallel, the net moment is 2.00 μB per formula unit, which counts the spin outside the spheres too.", "This is the lowest state found from seven collinear starts. The list's distances and energies, per V, are from rougher runs with fewer k-points, on the structure relaxed from parallel spins. With the full k-points, and relaxed only where that promised a gain, this state lies 1.5 meV per V below parallel spins. Relaxing this order promised next to no gain, so its structure is the one to which the parallel start relaxed. The list leaves out further states, from 0.0 up.", "The electrons with a U may settle in several states, and this is the lowest that a search found in this cell. The orbitals with a U have less symmetry than the starting structure, and the atoms were free to follow. A run that starts from free atoms' orbitals, with high parallel spins, ends instead in a metal. That lies 39 meV per atom above the lowest state that a search of the orbitals finds, with both on a starting guess that a learned potential had relaxed and DFT hadn't."]}}